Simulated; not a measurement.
{"formula": "CoPd4Cu", "space_group": "P4/mmm", "property": "relaxed structure and formation energy", "method": {"name": "r²SCAN", "program": "dft", "known_error": "On magnetic metals in our tests, it missed measured formation enthalpies by 0.08 eV per atom and volumes by 2% on average. Its competing phases and elements may have used one too. Put on one zero, their energies agreed within 0.13 meV per atom in nine of ten, but about one magnetic run in fifty ended in another state."}, "notes": ["A learned potential took the relaxation's first steps, and DFT finished it. No distortion of lower symmetry was looked for, except any that an order of spins or orbitals brings, so the crystal may be unstable against one.", "The hull is built from a list of measured and predicted phases of these elements, in the same method. Most of those were relaxed by a learned potential and then loosely by DFT, which in a few left the potential's cell as it was.", "In our tests the cohesive energies of 22 transition metals missed by 0.4 eV per atom on average, and a compound carries its elements' errors in proportion.", "The states at the Fermi level are averaged over about 0.1 eV.", "A label such as Pd1 counts that element's sites, in the structure's order.", "Our list of phases has no other structure of this formula, so none was compared.", "r²SCAN puts the magnetic metals Cr, Fe and Co too low in energy beside many of their compounds, so one that has been made can seem unstable, most of all where that element is among its competing phases. In our tests, the formation energies of CoSb, Co₂P, Zr₂Co, HfCo₂, FeGe, FeSi and Cr₃Si lay about 0.1 to 0.2 eV per atom above measured ones, but those of Pt's alloys with Cr or Fe (CrPt₃, FePt, FePt₃ and Fe₃Pt) lay about as far below.", "r²SCAN can give a metal moments that are too large, or that the real one lacks, and can choose the wrong order."], "caution": "Some of these results are doubtful; see the notes after them.", "structure": {"cell": {"a": 2.72, "c": 11.2}, "sites": [["Co", "1a", 0, 0, 0], ["Pd", "2g", 0, 0, 0.3415], ["Pd", "2h", 0.5, 0.5, 0.158], ["Cu", "1d", 0.5, 0.5, 0.5]], "relaxed_in": "r²SCAN", "before_relaxation": {"source": "a calculated one from the Alexandria database", "space_group": "P4/mmm", "cell": {"a": 2.749, "c": 11.293}, "sites": [["Co", "1a", 0, 0, 0], ["Pd", "2g", 0, 0, 0.3392], ["Pd", "2h", 0.5, 0.5, 0.1565], ["Cu", "1d", 0.5, 0.5, 0.5]]}}, "values": {"formation_energy_eV_per_atom": -0.051, "energy_above_hull_meV_per_atom": 5, "cohesive_energy_eV_per_atom": 4.22, "band_gap_eV": 0.0, "states_at_fermi_level_per_eV_per_atom": 0.76, "unenhanced_sommerfeld_coefficient_mJ_per_K2_per_mol_of_atoms": 1.79, "density_g_per_cm3": 10.99, "volume_Å3_per_atom": 13.81, "magnetic_order": "ferromagnetic", "kind_of_order_is_decided_in_this_method": false, "net_moment_μB_per_formula_unit": 2.9, "dimensions_of_bonding": 3, "is_polar": false, "nearest_neighbours_Å": {"Co–Pd": 2.61, "Pd–Cu": 2.62}, "neighbours": {"Co": "8 Pd at 2.61 Å and 4 Co at 2.72 Å [cuboctahedron]", "Pd1": "4 Cu at 2.62 Å and 8 Pd (4 at 2.72 and 4 at 2.81 Å) [cuboctahedron]", "Pd2": "4 Co at 2.61 Å and 8 Pd (4 at 2.72 and 4 at 2.81 Å) [cuboctahedron]", "Cu": "8 Pd at 2.62 Å and 4 Cu at 2.72 Å [cuboctahedron]"}, "lowest_mixture_of_other_formulas": [{"formula": "CoPd2", "space_group": "I4/mmm", "share_of_atoms": 0.417, "formation_energy_eV_per_atom": -0.025, "structure_is_from": "Alexandria"}, {"formula": "PdCu", "space_group": "Pm-3m", "share_of_atoms": 0.333, "formation_energy_eV_per_atom": -0.124, "structure_is_from": "the Materials Project"}, {"formula": "CoPd8", "space_group": "I4/mmm", "share_of_atoms": 0.25, "formation_energy_eV_per_atom": -0.021, "structure_is_from": "OQMD"}], "energy_above_that_mixture_meV_per_atom": 5}, "notes_on_the_results": {"notes": ["The formation energy is relative to ferromagnetic fcc Co (lower in r²SCAN than its usual form), fcc Pd (ferromagnetic in r²SCAN, unlike the real metal; the moments lower it by about 10 meV per atom) and fcc Cu.", "The relaxed crystal is itself among the listed phases, one from Alexandria.", "The magnetic order is undecided, since the lowest states are too close to rank with confidence."]}, "run_times": {"relaxation_and_ground_state": ["The learned potential PET-OMat, first guess at the structure, which DFT may not use (6 atoms): 8 s on 4 vCPUs (Intel Xeon).", "r²SCAN single point, 2 runs (6 atoms, spin-polarised): 13 s (98 k-points) and 28 s (512 k-points, light settings) on 4 vCPUs (AMD EPYC).", "r²SCAN single point (12 atoms, 676 k-points, spin-polarised): 1.9 min on 16 vCPUs (AMD EPYC).", "r²SCAN relaxation, 4 runs (spin-polarised): from 11 s (6 atoms, 484 k-points, 5 steps) to 46 s (12 atoms, 648 k-points, 5 steps) on 16 vCPUs (AMD EPYC), summing to 91 s.", "r²SCAN single point, 9 runs: from 9 s (6 atoms, 512 k-points, light settings) to 55 s (12 atoms, 256 k-points, spin-polarised, light settings) on 4 vCPUs (AMD EPYC), summing to 4.6 min.", "r²SCAN single point, 3 runs (spin-polarised): from 31 s (12 atoms, 648 k-points) to 39 s (24 atoms, 128 k-points, light settings) on 16 vCPUs (AMD EPYC), summing to 1.8 min.", "r²SCAN relaxation (12 atoms, 676 k-points, spin-polarised, 5 steps): 7.2 min on 16 vCPUs (AMD EPYC).", "r²SCAN single point with band energies (6 atoms, 1,296 k-points, bands at 241 k-points, spin-polarised): 27 s on 16 vCPUs (AMD EPYC).", "Together these used 3.8 vCPU-hours."]}}